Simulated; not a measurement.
{"series": "The ions of BEtX2, in the gas", "what_changes": "the ligand X", "about": "These values are gathered from the members' own records, and the series may have further members that aren't given here. A pair of members is compared in the methods that have both. The methods disagree on it if two put it in opposite orders, each by more than any stated margin, and it's otherwise too close to tell if one is within that margin. Signs are counted likewise. A percentage is null where the mean size is within the margin. Agreement between methods doesn't show that they're right.", "quantities": [{"quantity": "the vertical ionisation energy, in eV", "methods_and_checks": ["Single points in PySCF, in a triple-zeta basis with diffuse functions (quadruple zeta for CCSD(T)), on ωB97X-D3(BJ) structures, with a shared spin–orbit shift and, unless the value is vertical, zero-point energy. A member may never have been made. The check that follows covers only the members that are marked as within it. On 58 measured vertical ionisation energies of main-group molecules (all closed-shell, and mostly halides, hydrides and organics), ωB97M-V is off by a mean of 0.14 eV (1.3%), which passes the limit of 3% that was set beforehand, as do its trends."], "members": [{"member": "BH2Et (X = H)", "note": "It's within the check.", "ωB97M-V": 11.31, "PBE0-D3(BJ)": 11.08, "r²SCAN-D4": 10.92, "B2GP-PLYP-D3(BJ)": 11.32, "CCSD(T)": 11.47}, {"member": "BMe2Et (X = Me)", "note": "It's within the check.", "ωB97M-V": 10.36, "PBE0-D3(BJ)": 10.08, "r²SCAN-D4": 9.87, "B2GP-PLYP-D3(BJ)": 10.36, "CCSD(T)": 10.53}, {"member": "BEtCl2 (X = Cl)", "note": "It's within the check.", "ωB97M-V": 11.22, "PBE0-D3(BJ)": 10.9, "r²SCAN-D4": 10.63, "B2GP-PLYP-D3(BJ)": 11.3, "CCSD(T)": 11.38}], "agreement": {"margin": 0.05, "all methods": {"on_each_member's_sign": {"agree": 3, "disagree": 0}, "on_each_pair's_order": {"agree": 2, "disagree": 0, "too_close_to_tell": 1}}, "PBE0-D3(BJ) against ωB97M-V": {"on_each_member's_sign": {"agree": 3, "disagree": 0}, "on_each_pair's_order": {"agree": 3, "disagree": 0}, "mean_difference": -0.277, "mean_absolute_difference_as_percent_of_the_mean_size": 2.5, "mean_absolute_difference_in_changes_between_members_as_percent_of_their_mean_size": 9.5}, "r²SCAN-D4 against ωB97M-V": {"on_each_member's_sign": {"agree": 3, "disagree": 0}, "on_each_pair's_order": {"agree": 3, "disagree": 0}, "mean_difference": -0.49, "mean_absolute_difference_as_percent_of_the_mean_size": 4.5, "mean_absolute_difference_in_changes_between_members_as_percent_of_their_mean_size": 21.1}, "B2GP-PLYP-D3(BJ) against ωB97M-V": {"on_each_member's_sign": {"agree": 3, "disagree": 0}, "on_each_pair's_order": {"agree": 2, "disagree": 0, "too_close_to_tell": 1}, "mean_difference": 0.03, "mean_absolute_difference_as_percent_of_the_mean_size": 0.3, "mean_absolute_difference_in_changes_between_members_as_percent_of_their_mean_size": 8.4}, "CCSD(T) against ωB97M-V": {"on_each_member's_sign": {"agree": 3, "disagree": 0}, "on_each_pair's_order": {"agree": 3, "disagree": 0}, "mean_difference": 0.163, "mean_absolute_difference_as_percent_of_the_mean_size": 1.5, "mean_absolute_difference_in_changes_between_members_as_percent_of_their_mean_size": 1.1}}}, {"quantity": "the adiabatic ionisation energy, in eV", "methods_and_checks": ["Single points in PySCF, in a triple-zeta basis with diffuse functions (quadruple zeta for CCSD(T)), on ωB97X-D3(BJ) structures, with a shared spin–orbit shift and, unless the value is vertical, zero-point energy. A member may never have been made. Each ion has the lowest form that any start reached. Other isomers weren't searched for, and may lie lower. The check that follows covers only the members that are marked as within it. On 34 measured adiabatic ionisation energies of main-group molecules (mostly small hydrides, halides and alkyls, and none of Ga, In, Sn or Zn), ωB97M-V is off by a mean of 0.16 eV (1.6%), which passes the limit of 3% that was set beforehand, as do its trends."], "members": [{"member": "BH2Et (X = H)", "note": "It's within the check.", "ωB97M-V": 10.13, "PBE0-D3(BJ)": 9.94, "r²SCAN-D4": 9.85, "B2GP-PLYP-D3(BJ)": 10.15, "CCSD(T)": 10.21}, {"member": "BMe2Et (X = Me)", "note": "It's within the check.", "ωB97M-V": 9.3, "PBE0-D3(BJ)": 9.13, "r²SCAN-D4": 8.98, "B2GP-PLYP-D3(BJ)": 9.3, "CCSD(T)": 9.44}, {"member": "BEtCl2 (X = Cl)", "note": "It's within the check.", "ωB97M-V": 10.32, "PBE0-D3(BJ)": 10.13, "r²SCAN-D4": 9.97, "B2GP-PLYP-D3(BJ)": 10.29, "CCSD(T)": 10.43}], "agreement": {"margin": 0.05, "all methods": {"on_each_member's_sign": {"agree": 3, "disagree": 0}, "on_each_pair's_order": {"agree": 3, "disagree": 0}}, "PBE0-D3(BJ) against ωB97M-V": {"on_each_member's_sign": {"agree": 3, "disagree": 0}, "on_each_pair's_order": {"agree": 3, "disagree": 0}, "mean_difference": -0.183, "mean_absolute_difference_as_percent_of_the_mean_size": 1.8, "mean_absolute_difference_in_changes_between_members_as_percent_of_their_mean_size": 2.0}, "r²SCAN-D4 against ωB97M-V": {"on_each_member's_sign": {"agree": 3, "disagree": 0}, "on_each_pair's_order": {"agree": 3, "disagree": 0}, "mean_difference": -0.317, "mean_absolute_difference_as_percent_of_the_mean_size": 3.2, "mean_absolute_difference_in_changes_between_members_as_percent_of_their_mean_size": 6.9}, "B2GP-PLYP-D3(BJ) against ωB97M-V": {"on_each_member's_sign": {"agree": 3, "disagree": 0}, "on_each_pair's_order": {"agree": 3, "disagree": 0}, "mean_difference": -0.00333, "mean_absolute_difference_as_percent_of_the_mean_size": 0.2, "mean_absolute_difference_in_changes_between_members_as_percent_of_their_mean_size": 4.9}, "CCSD(T) against ωB97M-V": {"on_each_member's_sign": {"agree": 3, "disagree": 0}, "on_each_pair's_order": {"agree": 3, "disagree": 0}, "mean_difference": 0.11, "mean_absolute_difference_as_percent_of_the_mean_size": 1.1, "mean_absolute_difference_in_changes_between_members_as_percent_of_their_mean_size": 5.9}}}, {"quantity": "the peak of the total cross section for ionisation by electrons, in Å²", "methods_and_checks": ["The binary-encounter-Bethe (BEB) model, on PySCF's Hartree–Fock orbitals with its threshold moved to DFT's ionisation energy, or on G₀W₀'s levels from ωB97X-D3(BJ). Both have core potentials beyond Ne. On 13 measured peak cross sections of main-group molecules (etchants, CO2 and halides of Si, Ga, Ge and Sn), BEB on Hartree–Fock's levels is off by a mean of 1.54 Å² (20.6%), and it misses the limits that were set beforehand (20% in values, 50% in their differences, and 85% of those with the right sign). On those 13, BEB on G₀W₀'s levels is off by 22.7%, and misses the limits too. On 7 more (alcohols, oxides of nitrogen and C2H2), which are too few to judge, the two are off by 12.5% and 20.6%, or 16.1% and 19.5% with a rough value for SiMe4."], "members": [{"member": "BH2Et (X = H)", "BEB on Hartree–Fock's levels": 8.23, "BEB on G₀W₀'s levels": 8.81}, {"member": "BMe2Et (X = Me)", "BEB on Hartree–Fock's levels": 13.4, "BEB on G₀W₀'s levels": 14.7}, {"member": "BEtCl2 (X = Cl)", "BEB on Hartree–Fock's levels": 13.2, "BEB on G₀W₀'s levels": 14.4}], "agreement": {"BEB on G₀W₀'s levels against BEB on Hartree–Fock's levels": {"on_each_member's_sign": {"agree": 3, "disagree": 0}, "on_each_pair's_order": {"agree": 3, "disagree": 0}, "mean_difference": 1.03, "mean_absolute_difference_as_percent_of_the_mean_size": 8.8, "mean_absolute_difference_in_changes_between_members_as_percent_of_their_mean_size": 13.9}}}, {"quantity": "the mean static electronic polarisability, in Å³", "methods_and_checks": ["ωB97M-V without its VV10 term, in PySCF, with all electrons in x2c-TZVPPall and diffuse functions. The polarisability is the electronic part alone, from the dipole in small static fields. The check that follows covers only the members that are marked as within it. On 16 measured polarisabilities (of hydrides, halides, three metallocenes and OsO4), ωB97M-V is off by a mean of 0.31 Å³ (3.6%), which passes the limit of 6% that was set beforehand, as do its trends."], "members": [{"member": "BH2Et (X = H)", "ωB97M-V": 6.22}, {"member": "BMe2Et (X = Me)", "ωB97M-V": 9.87}, {"member": "BEtCl2 (X = Cl)", "ωB97M-V": 9.95}]}]}